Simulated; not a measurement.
{"formula": "MgIn2Se4", "space_group": "R-3m", "property": "quasiparticle band gap", "method": {"name": "G₀W₀ from r²SCAN, without phonons or spin–orbit coupling, but for the values that name the coupling", "program": "dft", "known_error": "In our tests on 16 semiconductors with heavy atoms, none an oxide, G₀W₀ from r²SCAN missed the measured band gap by 0.2 eV on average without spin–orbit coupling, and by 0.13 with it."}, "notes": ["For the gap with spin–orbit coupling, each band edge is moved as the coupling moves it in r²SCAN.", "The DFT code gives the quasiparticle levels, and our own scripts extrapolate them in plane waves and k-points and interpolate them onto a denser mesh of k-points.", "Coordinates of k are in the reciprocal axes of the conventional cell."], "caution": "Some of these results are doubtful; see the notes after them.", "values": {"band_gap_eV": 1.73, "gap_type": "direct, or nearly so", "valence_top_at": "Γ", "conduction_bottom_at": "Γ", "least_direct_gap_eV": 1.73, "numerical_error_eV": 0.06, "quasiparticle_weight_at_valence_top": 0.77, "quasiparticle_weight_at_conduction_bottom": 0.8, "gap_between_the_same_states_in_r²SCAN_eV": 0.89, "gap_between_the_same_states_with_bare_exchange_eV": 6.7, "band_gap_with_spin_orbit_eV": 1.61, "gap_type_with_spin_orbit": "direct", "least_direct_gap_with_spin_orbit_eV": 1.61}, "structure": {"cell": {"a": 4.067, "c": 39.796}, "sites": [["Mg", "3a", 0, 0, 0], ["In", "6c", 0, 0, 0.2366], ["Se", "6c", 0, 0, 0.1273], ["Se", "6c", 0, 0, 0.2994]], "relaxed_in": "r²SCAN+rVV10", "starting_structure": "a calculated one from the Materials Project"}, "ground_state": {"method": "r²SCAN+rVV10", "program": "dft", "energy_above_hull_meV_per_atom": 0, "band_gap_eV": 0.85, "magnetic_order": "none"}, "notes_on_the_results": {"notes": ["G₀W₀ starts from r²SCAN without rVV10, whose gap on this structure is 0.88 eV.", "Other k-points, in another valley or along a flat band, lie so near an edge in energy that whether the gap is direct is too close to tell. Taken at face value, the valence band is about as high at a point near k = (0, 0.13, 0.67) as at Γ.", "On 128 k-points, with the screening and the empty bands cut off at 100 eV, G₀W₀'s gap is an unconverged 1.68 eV. Extrapolating the mesh, from 64 and 128 points, changes that by +0.02 eV. Extrapolating the basis, by runs with harder PAW files and cutoffs of up to 260 eV on a coarser mesh, and by a remainder that is fitted to higher cutoffs in small cells, changes it by +0.04 eV. The numerical error is about ±0.06 eV, mostly from the basis."]}, "run_times": {"this_property": ["G₀W₀@r²SCAN quasiparticle energies with their ground state, 5 runs (7 atoms): from 9 s (4 k-points, 481 bands, 100 eV screening cutoff) to 74 s (4 k-points, 1,867 bands, 260 eV screening cutoff) on 4 vCPUs, summing to 2.2 min.", "G₀W₀@r²SCAN quasiparticle energies with their ground state, 2 runs (7 atoms, 481 bands, 100 eV screening cutoff): 14 s (64 k-points) and 22 s (128 k-points) on 16 vCPUs.", "r²SCAN+rVV10 single point with band energies, 2 runs (7 atoms, 128 k-points): 6 s (bands at 1 k-point) and 12 s (bands at 16 k-points) on 4 vCPUs.", "r²SCAN single point, 2 runs (7 atoms): 6 s (64 k-points) and 9 s (256 k-points) on 4 vCPUs (AMD EPYC).", "r²SCAN single point with band energies, 2 runs (7 atoms, 128 k-points): 9 s (bands at 14 k-points) and 15 s (bands at 88 k-points) on 4 vCPUs (AMD EPYC).", "r²SCAN+SOC single point with band energies (7 atoms, 100 k-points, with a search for the band edges over many further k-points): 14 s on 16 vCPUs (AMD EPYC).", "r²SCAN single point with band energies (7 atoms, 128 k-points, bands at 1 k-point): 8 s on 4 vCPUs (AMD EPYC).", "Together these used 27 vCPU-minutes."]}}